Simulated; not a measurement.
{"formula": "Ti5Au2Si2", "space_group": "Cmce", "property": "Bader charges", "method": {"name": "r²SCAN, with Bader's analysis of the density", "program": "our DFT code", "known_error": "In our tests on over 100 crystals, our DFT code's and VASP's mean charges of an element differed by 0.01 e in the median, and by about 0.3 e at most, in perchlorates, where our DFT code's match a calculation with all the electrons."}, "notes": ["Sites are numbered by element in the order of the structure's list, and are given only where an element's atoms differ by 0.05 e or more.", "A Bader charge is not an oxidation state: in a salt it's usually smaller, and in an alloy it also counts how the atoms share the space.", "Our own script averages the atoms' charges, and gives any maximum of the density on a bond between two like atoms of a non-metal or metalloid to those atoms.", "Electrons between the atoms, as in an electride, count as an atom's unless the density has a maximum there.", "The values leave out spin–orbit coupling."], "values": {"mean_charges_e": {"Ti": 1.32, "Au": -1.58, "Si": -1.73}, "charges_of_unlike_sites_e": {"Ti1": 1.14, "Ti2": 1.37}, "mean_basin_volumes_Å3": {"Ti": 10.8, "Au": 26.6, "Si": 20.3}}, "structure": {"cell": {"a": 13.925, "b": 6.487, "c": 6.549}, "sites": [["Ti", "4a", 0, 0, 0], ["Ti", "16g", 0.1245, 0.1794, 0.3309], ["Au", "8d", 0.2172, 0, 0], ["Si", "8f", 0, 0.1262, 0.6285]], "relaxed_in": "r²SCAN", "starting_structure": "a calculated one from the Alexandria database"}, "ground_state": {"method": "r²SCAN", "program": "our DFT code", "energy_above_hull_meV_per_atom": 87, "magnetic_order": "none"}, "run_times": {"this_property": ["Our DFT code, r²SCAN single point with Bader charges (18 atoms, 320 k-points): 29 s on 16 vCPUs (Intel Xeon)."]}}